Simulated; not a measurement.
{"formula": "Sc6PdSb2", "space_group": "P-62m", "property": "relaxed structure and formation energy", "method": {"name": "r²SCAN", "program": "dft", "known_error": "On compounds other than oxides and halides in our tests, it missed measured formation enthalpies by 0.06 eV per atom and volumes by 1.6% on average. Its competing phases and elements may have used any of our builds. Put on one zero, their energies agreed within 0.13 meV per atom in nine of ten, but about one magnetic run in fifty ended in another state."}, "notes": ["A learned potential took the relaxation's first steps, and DFT finished it. No distortion of lower symmetry was looked for, except any that an order of spins or orbitals brings, so the crystal may be unstable against one.", "The values with spin–orbit coupling rest on a further run, with no atom moved and the spins started along c. All the others leave it out.", "The hull is built from a list of measured and predicted phases of these elements, in the same method. Most of those were relaxed by a learned potential and then loosely by DFT, which in a few left the potential's cell as it was.", "In our tests the cohesive energies of 22 transition metals missed by 0.4 eV per atom on average, and a compound carries its elements' errors in proportion.", "The states at the Fermi level are averaged over about 0.1 eV.", "A label such as Sc1 counts that element's sites, in the structure's order.", "The formation energy is relative to hcp Sc (ferromagnetic in r²SCAN, unlike the real metal; the moments lower that metal by about 40 meV per Sc atom), fcc Pd (ferromagnetic in r²SCAN, unlike the real metal; the moments lower that metal by about 10 meV per Pd atom) and rhombohedral Sb.", "Our list of phases has no other structure of this formula, so none was compared.", "r²SCAN can give a metal moments that are too large, or that the real one lacks, and can choose the wrong order."], "structure": {"cell": {"a": 7.748, "c": 3.915}, "sites": [["Sc", "3f", 0.4023, 0, 0], ["Sc", "3g", 0.7564, 0, 0.5], ["Pd", "1a", 0, 0, 0], ["Sb", "2d", "1/3", "2/3", 0.5]], "relaxed_in": "r²SCAN", "before_relaxation": {"source": "a calculated one from the Alexandria database", "space_group": "P-62m", "cell": {"a": 7.788, "c": 3.872}, "sites": [["Sc", "3f", 0.3957, 0, 0], ["Sc", "3g", 0.7523, 0, 0.5], ["Pd", "1a", 0, 0, 0], ["Sb", "2d", "1/3", "2/3", 0.5]]}}, "values": {"formation_energy_eV_per_atom": -0.792, "energy_above_hull_meV_per_atom": 28, "cohesive_energy_eV_per_atom": 4.5, "band_gap_eV": 0.0, "states_at_fermi_level_per_eV_per_atom": 0.72, "unenhanced_sommerfeld_coefficient_mJ_per_K2_per_mol_of_atoms": 1.69, "density_g_per_cm3": 5.06, "volume_Å3_per_atom": 22.61, "magnetic_order": "ferromagnetic", "kind_of_order_is_decided_in_this_method": true, "net_moment_μB_per_formula_unit": 4.5, "formation_energy_with_spin_orbit_eV_per_atom": -0.791, "band_gap_with_spin_orbit_eV": 0.0, "states_at_fermi_level_with_spin_orbit_per_eV_per_atom": 0.72, "dimensions_of_bonding": 3, "is_polar": false, "nearest_neighbours_Å": {"Sc–Pd": 2.72, "Sc–Sb": 2.99}, "neighbours": {"Sc1": "4 Sb at 3.07 Å, 1 Pd at 3.12 Å and 6 Sc (4 at 3.35 and 2 at 3.37 Å)", "Sc2": "2 Pd at 2.72 Å, 2 Sb at 2.99 Å and 8 Sc (2 at 3.27, 4 at 3.35 and 2 at 3.37 Å)", "Pd": "9 Sc (6 at 2.72 and 3 at 3.12 Å) [tricapped trigonal prism]", "Sb": "9 Sc (3 at 2.99 and 6 at 3.07 Å)"}, "shortest_distances_of_other_pairs_Å": {"Pd–Pd": 3.91, "Sb–Sb": 3.91}, "lowest_mixture_of_other_formulas": [{"formula": "Sc2Sb", "space_group": "P4/nmm", "share_of_atoms": 0.667, "formation_energy_eV_per_atom": -0.899, "structure_is_from": "the Materials Project"}, {"formula": "Sc2Pd", "space_group": "Fd-3m", "share_of_atoms": 0.333, "formation_energy_eV_per_atom": -0.662, "structure_is_from": "the Materials Project"}], "energy_above_that_mixture_meV_per_atom": 28}, "run_times": {"relaxation_and_ground_state": ["The learned potential PET-MAD, first guess at the structure, which DFT may not use (9 atoms): 10 s on 4 vCPUs (Intel Xeon).", "r²SCAN single point, 7 runs (9 atoms): from 12 s (250 k-points, light settings) to 60 s (624 k-points, spin-polarised) on 4 vCPUs (AMD EPYC), summing to 4.1 min.", "r²SCAN single point, 7 runs (spin-polarised): from 17 s (18 atoms, 5×5×5 k-mesh, light settings) to 2.6 min (18 atoms, 180 k-points, light settings) on 16 vCPUs (AMD EPYC), summing to 6.2 min.", "r²SCAN relaxation, 2 runs (spin-polarised, 5 steps): 23 s (9 atoms, 250 k-points) and 53 s (18 atoms, 120 k-points) on 16 vCPUs (AMD EPYC).", "r²SCAN single point (9 atoms, 250 k-points, spin-polarised, light settings): 2.2 min on 4 vCPUs (AMD EPYC).", "r²SCAN single point with band energies (9 atoms, 624 k-points, bands at 128 k-points, spin-polarised): 35 s on 16 vCPUs (AMD EPYC).", "r²SCAN single point with density of states (9 atoms, 128 k-points, 1,024-point k-mesh for the density of states, spin-polarised): 18 s on 16 vCPUs (AMD EPYC).", "r²SCAN+SOC single point with density of states (9 atoms, 128 k-points, 1,024-point k-mesh for the density of states): 52 s on 16 vCPUs (AMD EPYC).", "Together these used 2.9 vCPU-hours."]}}